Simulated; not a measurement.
{"formula": "Mg2IrAu", "space_group": "P4/mmm", "property": "orbital make-up of the electronic states", "method": {"name": "r²SCAN, with Löwdin's projections of the states", "program": "our DFT code", "known_error": "In our tests on 61 crystals, our DFT code and VASP agreed within 0.05 eV on a centre and 1 point on a share nine times in ten, but another choice of orbitals often changes a share by 10 to 60% of itself, and typically moves a centre by 0.1 eV, or by 0.3 for an early metal's d and 0.7 for a metal's p."}, "notes": ["Our DFT code projects the states on free atoms' orbitals, made orthogonal by Löwdin's method, and our own script averages over energy, so counts and shares are approximate.", "A shell's centre is the mean energy of the middle 80% of its filled states, over all its element's atoms, and its marks are the means around their 10% and 90% points. Its count includes its share of the bonds, so a formally empty shell has one too.", "Energies are from the Fermi level, and states are counted down to −12 eV. A shell may have gaps between its marks, so its centre is a mean and needn't be a level. Weight in a distant band can pull a mark far out, and the centre too.", "Densities of states are of both spins, and are converged to about 5%, except beside narrow peaks and in dips. Those at the Fermi level are averaged over about 0.1 eV, so beside a steep edge they take in its tail.", "These states are calculated without spin–orbit coupling, which would split Au 5d and Ir 5d."], "caution": "Some of these results are doubtful; see the notes after them.", "structure": {"cell": {"a": 4.422, "c": 3.23}, "sites": [["Mg", "2e", 0, 0.5, 0.5], ["Ir", "1a", 0, 0, 0], ["Au", "1c", 0.5, 0.5, 0]], "relaxed_in": "r²SCAN", "starting_structure": "a calculated one from the Alexandria database"}, "values": {"filled_shells": {"Ir 5d": {"electrons_per_atom": 8.6, "centre_eV": -2.3, "lower_mark_eV": -4.2, "upper_mark_eV": -1.3}, "Au 5d": {"electrons_per_atom": 9.8, "centre_eV": -5.48, "lower_mark_eV": -6.3, "upper_mark_eV": -3.9}}, "states_at_the_fermi_level_per_eV_per_atom": 0.31, "mean_states_per_eV_per_atom_in_ranges_from_the_fermi_level": {"−1.5 to 0 eV": 0.41, "−0.3 to 0 eV": 0.23, "0 to 0.3 eV": 0.32, "0 to 1.5 eV": 0.33}, "shares_at_the_fermi_level_percent": {"Ir 5d": 38, "Au 5d": 8, "the rest": 54}, "states_at_the_fermi_level_per_eV_per_atom_of_its_element": {"Ir 5d": 0.47, "Au 5d": 0.095}}, "ground_state": {"method": "r²SCAN", "program": "our DFT code", "energy_above_hull_meV_per_atom": 22, "magnetic_order": "none"}, "notes_on_the_results": {"notes": ["Within 1.5 eV of the Fermi level the density of states, per eV and atom and averaged over about 0.1 eV, is highest (1.10) at −1.45 eV. Within 1.5 eV of the Fermi level it is lowest (0.18) at −0.50 eV.", "The rest of the states lies in shells that aren't named, such as most elements' outer s, or in no orbital, as between the atoms. At the Fermi level it is so large that the named shells are a poor description. Most metals' empty p shells aren't projected on, so their neighbours' counts and shares take in part of that weight.", "The remaining notes are on the crystal's structure and ground state.", "The crystal lies 22 meV per atom above another structure of this formula, one from Alexandria in space group P4/mmm too but with its atoms arranged differently."]}, "run_times": {"this_property": ["Our DFT code, r²SCAN single point with density of states (4 atoms, 704 k-points, 4,500-point k-mesh for the density of states): 15 s on 4 vCPUs (AMD EPYC)."]}}